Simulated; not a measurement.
{"formula": "MgMnO(AsO4)", "space_group": "P2_12_12_1", "property": "magnetic ground state among collinear orders", "method": {"name": "r²SCAN+U (U = 1.7 eV on Mn)", "program": "dft", "known_error": "On oxides and halides with a U in our tests, it told rightly whether a magnet has a net moment or is an antiferromagnet in 158 of 184, missed measured ordered moments by 0.3 μB on average, and gave an order to 10 of 11 that really have none. Its competing phases and elements may have used any of our builds. Put on one zero, their energies agreed within 0.13 meV per atom in nine of ten, but about one magnetic run in fifty ended in another state."}, "notes": ["The moments are spins alone, and a site's is that within a sphere whose radius is about 0.4 of its atom's shortest bond.", "A label such as O2 counts that element's sites, in the structure's order.", "In our tests on oxides, the gap in r²SCAN with a U missed measured ones by 0.5 eV on average, and was about as often too wide as too narrow."], "caution": "Some of these results are doubtful; see the notes after them.", "values": {"magnetic_order": "ferromagnetic", "kind_of_order_is_decided_in_this_method": true, "net_moment_μB_per_formula_unit": 4.0, "magnetisation_T": 0.46, "site_moments_μB": {"Mn": 3.31, "O2": 0.03}, "list_of_orders": [{"order": "parallel spins", "energy_meV_per_magnetic_atom": 0}, {"order": "spins opposed in none of the Mn–Mn pairs at 2.98 Å and half at 5.84 Å", "energy_meV_per_magnetic_atom": 0.9}, {"order": "spins opposed in none of the Mn–Mn pairs at 2.98 Å and all at 5.84 Å", "energy_meV_per_magnetic_atom": 1.9}, {"order": "spins opposed in half of the Mn–Mn pairs at 2.98 Å and half at 5.84 Å", "energy_meV_per_magnetic_atom": 10.5}, {"order": "spins opposed in all of the Mn–Mn pairs at 2.98 Å and all at 5.84 Å", "energy_meV_per_magnetic_atom": 22}]}, "structure": {"cell": {"a": 5.948, "b": 8.15, "c": 8.43}, "sites": [["Mg", "4a", 0.1147, 0.1607, 0.3169], ["Mn", "4a", 0.2444, 0.7522, 0.4944], ["As", "4a", 0.0103, 0.0812, 0.6828], ["O", "4a", 0.0048, 0.1515, 0.0959], ["O", "4a", 0.0121, 0.3887, 0.8953], ["O", "4a", 0.0549, 0.2141, 0.5366], ["O", "4a", 0.2314, 0.6326, 0.7248], ["O", "4a", 0.2294, 0.0642, 0.8114]], "relaxed_in": "r²SCAN+U (U = 1.7 eV on Mn)", "starting_structure": "a calculated one from the Materials Project"}, "ground_state": {"method": "r²SCAN+U", "program": "dft", "energy_above_hull_meV_per_atom": 79}, "notes_on_the_results": {"notes": ["By their coarse meshes of k-points, the list's energies can be several meV off.", "This is the lowest state found from 15 collinear starts. The list's distances and energies, per Mn, are from rougher runs with fewer k-points, on the structure relaxed from parallel spins. With the full k-points, and relaxed only where that promised a gain, the best other state lies 0.9 meV per Mn higher. The gap depends on the magnetic order: on the k-points of the final runs in r²SCAN+U, an order with opposed spins at +0.9 meV per Mn has a gap about 0.4 eV wider than the given order's. The list leaves out further states, from +10.6 up.", "The electrons with a U may settle in several states, and this is the lowest that a search found in this cell."]}}